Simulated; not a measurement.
{"formula": "BaCa(O2)2", "space_group": "P-1", "property": "phonon spectrum", "method": {"name": "harmonic phonons by finite displacements in r²SCAN", "program": "Our DFT code for the forces and phonopy 4.13 for the interpolation, with our own scripts for the force constants and sums", "known_error": "In our tests of r²SCAN, 11 of 136 crystals with a measured structure had an imaginary mode, and in 7 crystals whose lowest mode was at 20i to 73i cm⁻¹, VASP's lay within 9 cm⁻¹ of it."}, "notes": ["The force constants are from frozen waves at 20 distinct wavevectors, on a superlattice that is at least 11 Å across.", "The LO–TO splitting is from Born charges and ε∞ found by perturbation theory in our DFT code with r²SCAN.", "The zone's boundary is listed only where a wave doubles the cell.", "The dispersion's lines are in the reciprocal axes of the conventional cell, and run from Γ up to the wave that doubles the primitive cell. A point with * is interpolated, which is least sure for the lowest branches, and can make a real mode imaginary. At ζ = 0 the longitudinal modes have their shift for that direction.", "A negative frequency is an imaginary one.", "Wavevectors q are in the reciprocal axes of the conventional cell.", "The remaining notes are on the crystal's structure and ground state.", "The gap in r²SCAN is typically 20 to 30% too narrow, by our tests."], "caution": "Some of these results are doubtful; see the notes after them.", "values": {"has_imaginary_modes": true, "most_imaginary_frequency_cm-1": -114, "most_imaginary_at": "q = (1/2, 0, 1/2)", "highest_frequency_cm-1": 930, "optical_frequencies_at_gamma_cm-1": [97, 119, 122, 140, 184, 204, 233, 238, 254, 254, 276, 322, 357, 898, 930], "frequencies_at_zone_boundary_cm-1": {"q = (1/2, 0, 1/2)": [-114, 39, 81, 126, 153, 166, 171, 180, 212, 235, 270, 277, 285, 312, 336, 367, 898, 928], "q = (1/2, 0, 0)": [-107, 67, 79, 147, 154, 165, 166, 173, 192, 221, 231, 274, 279, 333, 339, 366, 899, 928], "q = (0, 1/2, 1/2)": [-78, 35, 99, 127, 161, 173, 176, 216, 218, 236, 267, 278, 292, 317, 331, 360, 890, 928], "q = (0, 1/2, 0)": [-45, 74, 80, 150, 155, 164, 164, 203, 215, 229, 231, 280, 282, 309, 341, 368, 891, 928], "q = (1/2, 1/2, 0)": [49, 76, 94, 142, 149, 164, 168, 186, 199, 212, 252, 260, 268, 275, 314, 358, 891, 930], "q = (0, 0, 1/2)": [57, 63, 84, 103, 114, 140, 158, 161, 211, 235, 251, 252, 260, 320, 364, 391, 898, 929], "q = (1/2, 1/2, 1/2)": [81, 104, 124, 129, 156, 168, 173, 181, 213, 224, 261, 262, 266, 307, 313, 334, 891, 929]}, "dispersion_cm-1": {"(ζ, 0, 0)": {"ζ = 0": [0, 0, 0, 97, 119, 122, 141, 184, 214, 234, 253, 254, 276, 322, 354, 411, 898, 930], "ζ = 1/8*": [29, 31, 55, 101, 121, 135, 139, 185, 215, 226, 236, 266, 280, 316, 355, 407, 898, 929], "ζ = 1/4": [36, 54, 67, 113, 127, 138, 168, 188, 208, 218, 228, 257, 298, 303, 356, 394, 899, 929], "ζ = 3/8*": [-83, 65, 76, 139, 143, 146, 176, 188, 193, 221, 229, 263, 286, 315, 354, 375, 899, 928], "ζ = 1/2": [-107, 67, 79, 147, 154, 165, 166, 173, 192, 221, 231, 274, 279, 333, 339, 366, 899, 928]}, "(0, ζ, 0)": {"ζ = 0": [0, 0, 0, 99, 120, 122, 184, 186, 218, 237, 244, 254, 276, 322, 350, 385, 898, 930], "ζ = 1/8*": [28, 32, 52, 110, 121, 123, 185, 193, 218, 234, 241, 260, 274, 317, 351, 383, 897, 929], "ζ = 1/4": [44, 56, 79, 122, 124, 140, 185, 206, 215, 231, 237, 270, 276, 305, 351, 377, 894, 929], "ζ = 3/8*": [-6, 70, 78, 135, 145, 158, 177, 204, 214, 229, 233, 277, 285, 300, 346, 371, 892, 928], "ζ = 1/2": [-45, 74, 80, 150, 155, 164, 164, 203, 215, 229, 231, 280, 282, 309, 341, 368, 891, 928]}, "(0, 0, ζ)": {"ζ = 0": [0, 0, 0, 97, 121, 140, 171, 184, 206, 234, 251, 254, 261, 276, 322, 453, 898, 930], "ζ = 1/8*": [19, 21, 41, 96, 119, 140, 171, 179, 206, 235, 250, 256, 261, 284, 322, 448, 898, 930], "ζ = 1/4*": [37, 41, 77, 92, 114, 141, 166, 173, 207, 235, 249, 256, 261, 307, 322, 434, 898, 929], "ζ = 3/8*": [51, 56, 87, 103, 107, 141, 159, 167, 210, 235, 249, 255, 260, 320, 340, 411, 898, 929], "ζ = 1/2": [57, 63, 84, 103, 114, 140, 158, 161, 211, 235, 251, 252, 260, 320, 364, 391, 898, 929]}}, "density_of_states": {"bin_width_cm-1": 50, "percent_of_modes": [3, 10, 11, 17, 16, 14, 10, 5, 1, 0, 0, 0, 0, 0, 0, 0, 0, 6, 6], "percent_imaginary": 2.8}, "mean_frequency_cm-1": null, "zero_point_energy_meV_per_atom": null, "vibrational_entropy_J_per_K_mol_atoms": null, "isochoric_heat_capacity_J_per_K_mol_atoms": null}, "structure": {"cell": {"a": 3.963, "b": 4.114, "c": 5.643, "alpha": 88.51, "beta": 87.45, "gamma": 80.05}, "sites": [["Ba", "1a", 0, 0, 0], ["Ca", "1h", 0.5, 0.5, 0.5], ["O", "2i", 0.0641, 0.1594, 0.4968], ["O", "2i", 0.4251, 0.4318, 0.8997]], "relaxed_in": "r²SCAN", "starting_structure": "a calculated one from the Open Quantum Materials Database"}, "ground_state": {"method": "r²SCAN", "program": "our DFT code", "energy_above_hull_meV_per_atom": 72, "magnetic_order": "none"}, "notes_on_the_results": {"notes": ["There are imaginary modes at 10 of the 20 wavevectors that were calculated. The lowest calculated mode is 114i cm⁻¹ at q = (1/2, 0, 1/2). It has 48% of its kinetic energy on Ca, 40% on O and 11% on Ba. So the crystal would distort at 0 K, unless zero-point motion prevents it. Heat can make such a structure stable, which harmonic phonons can't show.", "The optical frequencies at Γ are without the shift of the longitudinal modes, which takes none above the highest.", "The sums over the modes don't count as values, since they need every mode to be real. With every imaginary mode, which is 2.8% of all, taken as a real one of the same size, the sums over the zone give a mean frequency of 282 cm⁻¹, a zero-point energy of 52.4 meV per atom, and at 298 K an entropy of 27.0 and a heat capacity of 20.9 J/(K·mol of atoms). The lowest gap in the spectrum runs from 455 to 890 cm⁻¹."]}, "run_times": {"this_property": ["Our DFT code, r²SCAN single point, 97 runs: from 15 s (6 atoms, 256 k-points) to 46 s (12 atoms, 128 k-points) on 4 vCPUs (Intel Xeon), summing to 48 min.", "Our DFT code, r²SCAN single point, 108 runs (24 atoms, 64 k-points): 8 to 42 s each on 16 vCPUs, summing to 31 min.", "Our DFT code, r²SCAN DFPT permittivity and Born charges with their ground state (6 atoms, 100 k-points, further k-points of its own for the field's response): 9 s on 16 vCPUs (AMD EPYC).", "phonopy, phonon spectrum and thermal properties from given force constants (6 atoms): 4 s on 4 vCPUs (AMD EPYC).", "phonopy, phonon density of states from given force constants (6 atoms): 3 s on 4 vCPUs (AMD EPYC).", "phonopy, phonon dispersion from given force constants (6 atoms): 2 s on 4 vCPUs (AMD EPYC).", "Together these used 11 vCPU-hours."]}}